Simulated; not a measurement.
{"subject": "Diffusion of one Ag adatom on Pd(111)", "series": ["Adatoms on Pd(111), in which the adatom changes", "Ag adatoms on metals' close-packed faces, in which the substrate's metal changes"], "substrate": "The cell has Pd₆₄ and one adatom, in 10.96 × 10.96 Å at 60°, and is 22.1 Å high. It was cut from the fcc crystal (a = 3.875 Å in PBEsol), with close-packed rows along x, and its lowest 32 atoms are held. The clean slab was relaxed in each semilocal method, also from one random shake, which found nothing lower by over 0.02 eV. No other reconstruction was tried, whatever the real face does.", "method": {"PBEsol": "Plane-wave PAW in the DFT code, with a cutoff of 420 eV (the middle of a smooth one), 3 × 3 k-points centred on Γ, Gaussian smearing of 0.15 eV extrapolated to zero, and a dipole correction. Sites and saddles were run without spin, unless a test of each found a lower magnetic state. Each site and saddle is converged to 0.03 eV/Å on DFT's own forces, and each saddle's DFT curvature along its path is negative or nearly zero, unless a doubt says otherwise. Forces had an SCF tolerance of 1e-6 eV an atom, which is looser than the default. Each energy had the default, and the program's search for lower electronic states. In a magnetic slab that search keeps the order of the slab's moments.", "r²SCAN+rVV10": "Converged in the same way at its own lattice constant (+0.4%), with a cutoff of 450 eV. Its points began at PBEsol's, and it had no search of its own for other sites or paths.", "RPBE": "Converged in the same way at its own lattice constant (+2.7%), with a cutoff of 420 eV. Its points began at PBEsol's, and it had no search of its own for other sites or paths.", "search": "The learned potential PET-MAD-S v1.6.0 and then PET-OMAD-S v1.0.0, corrected to this case's 9 PBEsol points, proposed the structures. From 6 unlike places it found 2 sites and traced 2 paths between sites, and 4 exchanges with one surface atom, of which DFT followed the lowest if it came within about 0.6 eV of the hops. Every energy here is DFT's, but which sites a saddle joins, and the stability of each point in other directions, rest on that corrected potential. An exchange that DFT didn't follow can still end far below the adatom's lowest site.", "left_out": "The energies have no zero-point or thermal part, and no spin–orbit coupling. The cell is neutral, and the surface has no defects but those named."}, "known_errors": ["Against 87 measured barriers on flat faces, mostly of metals, r²SCAN+rVV10's median error is 26% (0.08 eV), more often too high than too low, which misses our mark of 20%. Between cases that share an adatom or a substrate and differ by over 0.1 eV, it has the right order in 169 of 186 pairs, with a mean error of 47% of the mean difference. The measurements have errors too, and those of different laboratories sometimes differ severalfold. On the 67 that all three have, the median errors are 25% in r²SCAN+rVV10, 26% in PBEsol and 19% in RPBE.", "Against 26 measured adsorption energies of metal atoms, nearly all on metals, r²SCAN+rVV10's median error is 26% (0.53 eV; always guessing the measured median gives 15%), and it binds too strongly in 21. That misses our mark of 10%.", "A harder search from other starts, begun on another potential, was made for 24 random cases of this sort. It changed none of 31 barriers by over 0.03 eV, and 2 more had a value in only one of the searches. Rearranged structures are only met by chance, and it met one over 0.1 eV below the usual search's lowest in 1 of those cases. In one its lowest site was 1.6 eV (20%) higher.", "In 15 random cases on flat metals, two more layers with a finer k-mesh and more vacuum changed barriers by a mean of 0.01 eV (2% of their mean size) and at most 0.03 eV, and adsorption energies by a mean of 0.04 eV (1% or less of their mean size) and at most 0.14 eV. In 1 case the larger cell gave no barrier. In one more the two cells' lowest sites were unlike structures, 2.8 eV apart.", "In 11 random cases on flat metals, a wider cell changed barriers by a mean of 0.01 eV (3% of their mean size) and at most 0.07 eV, and adsorption energies by a mean of 0.04 eV (1% of their mean size) and at most 0.11 eV. In one more the two cells' lowest sites were unlike structures, 1.1 eV apart."], "meanings": "An adsorption energy is from the clean slab and the free atom, and is negative where the atom binds. A barrier for hopping is the highest saddle on the lowest route that was found from the adatom's lowest site to a copy of it, less that site's energy. A structure counts as rearranged, and not as a site, if an atom of the slab has left its place, or if the adatom lies over 2 Å below where it would touch the slab from above (by covalent radii).", "doubts": ["Some of these results are doubtful; see the notes after them."], "energies_eV": {"barrier for hopping, in the easiest direction": {"PBEsol": 0.093, "r²SCAN+rVV10": 0.087, "RPBE": 0.072}, "adsorption energy": {"PBEsol": -2.724, "r²SCAN+rVV10": -2.821, "RPBE": -1.909}}, "agreement_between_methods": ["The barrier for hopping spans 0.021 eV among these 3 methods, or 25% of their mean size.", "The adsorption energy spans 0.912 eV among these 3 methods, or 37% of their mean size.", "They agree on the sign of each energy that more than one of them gives."], "rates_per_second": {"about": "At 25, 100, 250 and 400 °C, for crossing one copy of that saddle from the site that its barrier counts from, by transition-state theory with no tunnelling or recrossing. Every method takes PBEsol's prefactors, which treat the adatom alone, on a held slab, as a quantum harmonic oscillator. The prefactors haven't been checked against measurements, and an error of 0.1 eV in a barrier changes a rate 49-fold at 25 °C and 5.6-fold at 400 °C.", "hopping, in the easiest direction": {"prefactor": "1.4e12, 1.4e12, 1.4e12, 1.4e12 (from vibrations of 1.9, 1.9 and 4.2 THz at the site, and 2.5 and 4.3 THz across the saddle)", "note": "The barrier is under 3 kT from 25 °C in RPBE, and from 100 °C in PBEsol and r²SCAN+rVV10. The motion is then no longer by separate hops, and the rate is only a scale.", "PBEsol": "3.9e10, 8.0e10, 1.8e11, 2.9e11", "r²SCAN+rVV10": "4.9e10, 9.7e10, 2.1e11, 3.2e11", "RPBE": "8.8e10, 1.5e11, 2.9e11, 4.2e11", "fastest_over_slowest": "2.3, 1.9, 1.6, 1.4"}}, "routes_in_PBEsol": {"barrier for hopping, in the easiest direction": "Routes of this height span the whole plane. On the corrected potential one of them has 2 moves, of 1.6 and 1.6 Å, and advances by (2.7, 0.0) Å."}, "sites_and_saddles_in_PBEsol": {"lowest site": {"place": "an fcc hollow (above no atom of the second layer)", "nearest_neighbours_A": "3 Pd at 2.66", "height_over_the_clean_slab's_outermost_atom_A": 2.1, "most_displaced_atom_of_the_slab": "Pd, by 0.05 Å", "adatom's_Bader_charge_e": 0.18, "adatom's_Hirshfeld_moment_muB": 0.0, "change_in_the_work_function_eV": -0.48, "atoms_around_the_adatom_A": "Ag 0.00 0.00 0.00; Pd 1.41 -0.81 -2.10; Pd -1.41 -0.81 -2.10; Pd 0.00 1.63 -2.10; Pd 2.74 1.58 -2.08; Pd 0.00 -3.16 -2.08; Pd -2.74 1.58 -2.08"}, "saddle of the hop": {"energy_over_the_lowest_site_eV": 0.093, "place": "a bridge", "nearest_neighbours_A": "2 Pd at 2.60, 1 Pd at 3.07", "height_over_the_clean_slab's_outermost_atom_A": 2.11, "most_displaced_atom_of_the_slab": "Pd, by 0.09 Å", "adatom's_Bader_charge_e": 0.18, "adatom's_Hirshfeld_moment_muB": 0.0, "change_in_the_work_function_eV": -0.48, "adatom's_rough_share_of_the_motion_along_the_path": 0.97, "atoms_around_the_adatom_A": "Ag 0.00 0.00 0.00; Pd -0.77 1.23 -2.16; Pd 0.68 -1.28 -2.16; Pd 1.98 1.14 -2.04; Pd -2.08 -1.20 -2.05; Pd 0.64 3.55 -2.10; Pd 3.39 -1.22 -2.10"}, "other site 1": {"energy_over_the_lowest_site_eV": 0.033, "place": "an hcp hollow (above an atom of the second layer)", "nearest_neighbours_A": "2 Pd at 2.66, 1 Pd at 2.67", "height_over_the_clean_slab's_outermost_atom_A": 2.11, "most_displaced_atom_of_the_slab": "Pd, by 0.04 Å", "adatom's_Bader_charge_e": 0.19, "adatom's_Hirshfeld_moment_muB": 0.0, "change_in_the_work_function_eV": -0.48, "atoms_around_the_adatom_A": "Ag 0.00 0.00 0.00; Pd -1.40 0.81 -2.12; Pd 0.00 -1.62 -2.12; Pd 1.40 0.81 -2.12; Pd -2.74 -1.58 -2.10; Pd 0.00 3.17 -2.10; Pd 2.74 -1.58 -2.10"}}, "clean_surface": {"work_function_eV": {"PBEsol": 5.4, "r²SCAN+rVV10": 5.29, "RPBE": 5.04}, "top_layer's_d_band_centre_from_the_Fermi_level_eV": {"PBEsol": {"Pd": -1.79}}, "largest_Hirshfeld_moment_of_an_atom_muB": {"PBEsol": 0.0, "r²SCAN+rVV10": 0.5, "RPBE": 0.41}}, "free_atom": {"moment_muB": {"PBEsol": 1.0, "r²SCAN+rVV10": 1.0, "RPBE": 1.0}}, "notes_on_the_results": {"doubts": ["The clean slab is magnetic in r²SCAN+rVV10 (up to 0.50 μB on an atom) and RPBE (up to 0.41 μB on an atom), but not in PBEsol. That magnetism may be an error of the functional, which its values then carry."]}, "run_times": ["r²SCAN+rVV10 relaxation of a bulk metal in the DFT code (1 atoms): 9 s on 8 vCPUs (AMD EPYC).", "r²SCAN+rVV10 relaxation of a clean slab (64 atoms): 696 s on 16 vCPUs (AMD EPYC).", "PBEsol relaxation of a bulk metal in the DFT code (1 atoms): 7 s on 8 vCPUs (AMD EPYC).", "PBEsol relaxation of a clean slab, 2 runs (64 atoms): 76 to 222 s each on 16 vCPUs (AMD EPYC).", "search for sites and paths on the learned potential PET-MAD-S v1.6.0 (65 atoms): 287 s on 8 vCPUs (AMD EPYC).", "PBEsol single points that steer the search in the DFT code, 2 runs (65 atoms): 89 to 143 s each on 16 vCPUs (AMD EPYC, Intel Xeon).", "search for sites and paths on the learned potential PET-OMAD-S v1.0.0, corrected to the DFT points so far, 2 runs (65 atoms): 109 to 219 s each on 8 vCPUs (AMD EPYC).", "PBEsol points that settle a minimum, and its search for lower states, in the DFT code, 2 runs (65 atoms): 273 to 365 s each on 16 vCPUs (AMD EPYC).", "PBEsol points that settle a saddle, and its search for lower states, in the DFT code (65 atoms): 552 s on 16 vCPUs (Intel Xeon).", "PBEsol single point of a clean slab, with the search for lower states, in the DFT code (64 atoms): 229 s on 16 vCPUs (AMD EPYC).", "PBEsol states of a free atom in the DFT code (1 atoms): 9 s on 8 vCPUs (AMD EPYC).", "PBEsol single points for the adatom's vibrations in the DFT code, 2 runs (65 atoms): 122 to 132 s each on 16 vCPUs (AMD EPYC).", "r²SCAN+rVV10 single point of a clean slab, with the search for lower states, in the DFT code (64 atoms): 250 s on 16 vCPUs (AMD EPYC).", "r²SCAN+rVV10 states of a free atom in the DFT code (1 atoms): 28 s on 8 vCPUs (AMD EPYC).", "r²SCAN+rVV10 points that settle a minimum, and its search for lower states, in the DFT code, 2 runs (65 atoms): 251 to 292 s each on 16 vCPUs (AMD EPYC, Intel Xeon).", "r²SCAN+rVV10 points that settle a saddle, and its search for lower states, in the DFT code (65 atoms): 391 s on 16 vCPUs (AMD EPYC).", "RPBE relaxation of a bulk metal in the DFT code (1 atoms): 12 s on 8 vCPUs (AMD EPYC).", "RPBE relaxation of a clean slab, 2 runs (64 atoms): 30 to 203 s each on 16 vCPUs (AMD EPYC).", "RPBE single point of a clean slab, with the search for lower states, in the DFT code (64 atoms): 193 s on 16 vCPUs (AMD EPYC).", "RPBE states of a free atom in the DFT code (1 atoms): 10 s on 8 vCPUs (AMD EPYC).", "RPBE points that settle a minimum, and its search for lower states, in the DFT code, 2 runs (65 atoms): 251 to 331 s each on 16 vCPUs (AMD EPYC, Intel Xeon).", "RPBE points that settle a saddle, and its search for lower states, in the DFT code (65 atoms): 369 s on 16 vCPUs (AMD EPYC)."]}